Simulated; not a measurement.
{"formula": "KMnPO3F3", "space_group": "P2_1/c", "property": "effective masses", "method": {"name": "r²SCAN+U without spin–orbit coupling or phonons, as the bare bands' conductivity masses, averaged over each edge's carriers at 300 K", "program": "The DFT code and BoltzTraP2 26.3.1"}, "notes": ["A carrier's mass is the harmonic mean over directions.", "The distance to the next band is the least at one k-point, among the states within 0.1 eV of the edge.", "A density-of-states mass is that of one band with both spins which would hold as many carriers.", "The moments are held in their order, which a real crystal may have lost at 300 K. Another order, even of nearly the same energy, can halve or double a heavy mass.", "Values are capped at 50 mₑ. A heavier mass is only rough, and the interpolation's noise can make it far too light.", "These masses can depend strongly on the U, and with the same U two codes differed by a quarter in one of our tests. Real carriers in such a crystal may hop as small polarons, which are left out.", "Coordinates of k are in the reciprocal axes of the conventional cell.", "The remaining notes are on the crystal's structure and ground state.", "In our tests on oxides, the gap in r²SCAN with a U missed measured ones by 0.5 eV on average, and was about as often too wide as too narrow.", "r²SCAN+U can choose the wrong magnetic order, or give one to a crystal that really has none."], "caution": "Some of these results are doubtful; see the notes after them.", "structure": {"cell": {"a": 5.415, "b": 12.513, "c": 7.751, "beta": 114.62}, "sites": [["K", "4e", 0.1523, 0.2003, 0.69], ["Mn", "2a", 0, 0, 0], ["Mn", "2d", 0.5, 0, 0.5], ["P", "4e", 0.3712, 0.6075, 0.3141], ["O", "4e", 0.1816, 0.6052, 0.4133], ["O", "4e", 0.3013, 0.5248, 0.1568], ["O", "4e", 0.333, 0.1152, 0.0542], ["F", "4e", 0.1661, 0.5562, 0.7443], ["F", "4e", 0.2931, 0.7186, 0.2071], ["F", "4e", 0.3621, 0.1356, 0.455]], "relaxed_in": "r²SCAN+U (U = 1.7 eV on Mn)", "starting_structure": "a measured one from the Crystallography Open Database"}, "values": {"electron_mass_mₑ": 13, "electron_masses_by_direction_mₑ": {"at 19° from the normal to the ab plane": 4.7, "at 19° from a": 45, "along b": "over 50"}, "electron_density_of_states_mass_mₑ": 11, "effective_density_of_conduction_states_at_300_K_per_cm3": 9.7e+20, "conduction_bottom_at": "near k = (0.18, 0.01, 0.29)", "distance_to_the_next_conduction_band_of_its_spin_eV": 0.0, "distance_to_the_conduction_bottom_of_the_other_spin_eV": 2.02, "hole_mass_mₑ": 2.9, "hole_masses_by_direction_mₑ": {"at 2° from a": 1.4, "at 2° from the normal to the ab plane": 3.3, "along b": 40}, "hole_density_of_states_mass_mₑ": 2.6, "effective_density_of_valence_states_at_300_K_per_cm3": 1e+20, "valence_top_at": "Γ", "distance_to_the_next_valence_band_of_its_spin_eV": 0.0, "distance_to_the_valence_top_of_the_other_spin_eV": 1.13}, "ground_state": {"method": "r²SCAN+U", "program": "dft", "energy_above_hull_meV_per_atom": 0, "magnetic_order": "ferromagnetic", "kind_of_order_is_decided_in_this_method": false}, "notes_on_the_results": {"notes": ["Electrons, whose edge lies at a point near k = (0.18, 0.01, 0.29): 4.72 mₑ at 19° from the normal to the ab plane, 44.9 at 19° from a and 1000 along b, with a harmonic mean of 12.8. Their density-of-states mass, that of one band with both spins which would hold as many carriers as all their valleys do, is 11.4 mₑ. At the edge's own wavevector, the next band of its spin lies 0.01 eV higher. Among the states within 0.1 eV of the edge, that vertical distance falls to zero. The other spin's edge lies about 2.02 eV higher.", "The gap of these bands, 1.65 eV, is well under HSE06's, 3.33, but HSE06 can overstate the gaps of such compounds, so either may be the nearer.", "The remaining notes are on the crystal's structure and ground state.", "The magnetic order is undecided, since the lowest states are too close to rank with confidence."], "on_the_method": {"known_error": "We have no test on magnets or on bands as narrow as its electrons', whose masses depend strongly on the functional and the U, and whose real carriers often hop as small polarons."}}, "run_times": {"this_property": ["r²SCAN+U single point with band energies, 6 runs (36 atoms, 96 k-points, spin-polarised): from 47 s (bands at 1 k-point) to 3.5 min (bands at 320 k-points) on 16 vCPUs (AMD EPYC), summing to 13 min.", "BoltzTraP2, band interpolation and Boltzmann transport (36 atoms, 6 bands, 268 irreducible k-points): 3 s on 4 vCPUs (AMD EPYC).", "Together these used 3.4 vCPU-hours."]}}